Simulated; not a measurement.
{"material": "amorphous Ge₃₇Ti₃₆Si₂₇ oxide", "family": "optical oxide films and glasses", "design": {"base": "Ge", "second": "Si", "second_percent": 27, "third": "Ti", "third_percent": 36, "fourth": null, "fourth_percent": 0}, "nominal_atomic_percent": {"Ge": 12.33, "O": 66.67, "Si": 9.0, "Ti": 12.0}, "method": "The learned potential PET-MAD-S 1.6 cooled 6 melts of about 100 atoms (starting temperature 3600 to 4300 K) at 79 to 94 K/ps, with its pressure corrected to DFT's, to 45% of their starting temperature, and then to 300 K in a few ps. r²SCAN+rVV10 then relaxed each glass's atoms and volume at 0 K. Springs kept the hot anions from pairing. So fast a quench leaves more disorder than a real glass has, and the composition may really crystallise or unmix. VASP then calculated the cells in r²SCAN+rVV10 at one k-point, without spin. A cell counts as relaxed if no force is over 0.15 eV/Å. A learned potential proposes how the ions follow a strain or a field, and directions in which it slides are pinned. That can leave one cell's modulus a fifth too high. The moduli are Voigt's averages, an upper bound. Neighbours are counted within 1.32 times the cation's usual distance to its three nearest anions, and their means are over the cations. The mean bond length averages each kind of bond's median. The formation energy is from the elements' crystals and molecules, whose runs had their own cutoff and k-meshes, with no correction. The electrons' responses are plain r²SCAN's. The spectrum is of independent electrons on a finer mesh, with the empty bands raised by HSE06's shift. Tauc's line is fitted where α is 30,000 to 200,000 per cm, and no gap is given where it ends well below the cells' lowest transitions. The index is at 633 nm, from ε∞ in a finite field, with that spectrum's dispersion.", "check_against_measurements": {"summary": "Against measurements on dense films and bulk glasses of oxides and oxynitrides, this method's mean error, and its root-mean-square error in a change, were: density 1% low and 5% (45 cases); Young's modulus 18% low and 21% (29 cases); index 1% high and 3% (34 cases); dielectric constant κ 3% low and 37% (76 cases); Tauc gap 13% low and 23% (31 cases, and 1 with no value). Over amorphous materials of all sorts, they were 1% high and 2% for 50 bond lengths, and 1% high and 13% for 53 coordination numbers. No formation energy or thermal conductivity was compared.", "properties": {"density": {"bar": "met", "least_change_taken_as_resolved": "12%"}, "Young's modulus": {"bar": "missed, with an error in a change of 21% (23% among films), against a bar of 11% and 64% for predicting no change", "least_change_taken_as_resolved": "26%"}, "refractive index": {"bar": "missed, with an error in a change of 4.1% among films, against a bar of 3.5% and 19% for predicting no change", "least_change_taken_as_resolved": "7%"}, "dielectric constant κ": {"bar": "missed, with an error in a change of 37% (45% among films), against a bar of 15% and 90% for predicting no change", "least_change_taken_as_resolved": "57%"}, "Tauc gap": {"bar": "missed, with an error in a change of 23%, against a bar of 9% and 39% for predicting no change", "least_change_taken_as_resolved": "26%"}, "mean bond length": {"bar": "missed, with an error in a change of 2.7% among films, against a bar of 2% and 22% for predicting no change", "least_change_taken_as_resolved": "4%"}, "mean coordination number": {"bar": "missed, with an error in a change of 13% (15% among films), against a bar of 10% and 69% for predicting no change", "least_change_taken_as_resolved": "17%"}}}, "density_g_per_cm3": {"mean": 3.383, "standard_error": 0.038, "cells": 6}, "youngs_modulus_gpa": {"mean": 66.325, "standard_error": 4.493, "cells": 6}, "refractive_index": {"mean": 1.831, "standard_error": 0.008, "cells": 4}, "static_dielectric_constant": {"mean": 8.77, "standard_error": 0.365, "cells": 4}, "tauc_gap_ev": {"mean": 4.644, "standard_error": 0.042, "cells": 4}, "mean_coordination": {"mean": 4.345, "standard_error": 0.059, "cells": 6}, "mean_bond_length_angstrom": {"mean": 1.76, "standard_error": 0.006, "cells": 6}, "formation_energy_ev_per_atom": {"mean": -2.59, "standard_error": 0.009, "cells": 6}, "reuss_lower_bound_on_youngs_modulus_gpa": 57.467, "neighbours": {"Ge": {"O": {"number": 4.095, "median_distance_angstrom": 1.753}}, "O": {"Ge": {"number": 0.758, "median_distance_angstrom": 1.753}, "Si": {"number": 0.542, "median_distance_angstrom": 1.624}, "Ti": {"number": 0.872, "median_distance_angstrom": 1.852}}, "Si": {"O": {"number": 4.019, "median_distance_angstrom": 1.624}}, "Ti": {"O": {"number": 4.847, "median_distance_angstrom": 1.852}}}, "spectrum": {"note": "Near and below the gap it includes the defect states that so fast a quench leaves.", "photon_energy_ev": [3.6, 4.1, 4.6, 5.1, 5.6, 6.1, 6.6, 7.1, 7.6], "epsilon_2": [0.0, 0.0, 0.037, 0.427, 1.613, 2.723, 2.926, 2.886, 2.814]}, "notes_on_the_results": {"remarks": ["HSE06's highest filled and lowest empty levels at Γ, which may be a defect's, lie 4.67, 4.59, 4.39, 4.39 eV apart in the cells. It puts the six levels on each side of the gap 1.27 eV further apart, on average, than r²SCAN does.", "Tauc's line is fitted to the cells' mean r²SCAN spectrum of independent electrons, raised by that much, where α is 30,000 to 200,000 cm⁻¹. α first reaches 10,000 cm⁻¹ at 4.80 eV and 100,000 cm⁻¹ at 5.35 eV.", "The cells' own indices are 1.821, 1.854, 1.828, 1.820, and those cells' mean density is 3.424 g/cm³."]}, "run_times": ["melt and quench on the learned potential PET-MAD-S 1.6 (with VASP's single points, to correct its pressure), 6 runs (99 to 102 atoms): 8,886 to 21,614 s each on 4 vCPUs (AMD EPYC).", "r²SCAN+rVV10 relaxation in VASP, 6 runs (99 to 102 atoms): 989 to 3,171 s each on 16 vCPUs (AMD EPYC, Intel Xeon).", "r²SCAN response to a field in VASP, 4 runs (99 to 102 atoms): 1,219 to 4,459 s each on 16 vCPUs (AMD EPYC, Intel Xeon).", "r²SCAN+rVV10 force constants in VASP, 4 runs (99 to 102 atoms): 1,386 to 1,780 s each on 16 vCPUs (AMD EPYC, Intel Xeon).", "r²SCAN+rVV10 elastic constants in VASP, 6 runs (99 to 102 atoms): 1,674 to 2,663 s each on 16 vCPUs (AMD EPYC, Intel Xeon).", "HSE06 levels in VASP, 4 runs (99 to 102 atoms): 219 to 382 s each on 16 vCPUs (AMD EPYC, Intel Xeon).", "r²SCAN optical spectrum in VASP, 4 runs (99 to 102 atoms): 882 to 1,231 s each on 16 vCPUs (AMD EPYC).", "r²SCAN response to a field in VASP (again, by damped steps, as the Born charges had missed their sum rule) (99 atoms): 1,988 s on 16 vCPUs (Intel Xeon)."]}